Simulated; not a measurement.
{"formula": "Sr3Mg2Sb4", "space_group": "C2/m", "property": "orbital make-up of the electronic states", "method": {"name": "r²SCAN+rVV10, with Löwdin's projections of the states", "program": "our DFT code", "known_error": "In our tests on 61 crystals, our DFT code and VASP agreed within 0.05 eV on a centre and 1 point on a share nine times in ten, but another choice of orbitals often changes a share by 10 to 60% of itself, and typically moves a centre by 0.1 eV, or by 0.3 for an early metal's d and 0.7 for a metal's p."}, "notes": ["Our DFT code projects the states on free atoms' orbitals, made orthogonal by Löwdin's method, and our own script averages over energy, so counts and shares are approximate.", "A shell's centre is the mean energy of the middle 80% of its filled states, over all its element's atoms, and its marks are the means around their 10% and 90% points. Its count includes its share of the bonds, so a formally empty shell has one too.", "Energies are from the Fermi level, and states are counted down to −17 eV. A shell may have gaps between its marks, so its centre is a mean and needn't be a level. Weight in a distant band can pull a mark far out, and the centre too.", "Densities of states are of both spins, and are converged to about 5%, except beside narrow peaks and in dips. Those at the Fermi level are averaged over about 0.1 eV, so beside a steep edge they take in its tail.", "The rest of the states lies in shells that aren't named, such as most elements' outer s, or in no orbital, as between the atoms. Most metals' empty p shells aren't projected on, so their neighbours' counts and shares take in part of that weight.", "The empty d shell of Sr is projected on for the shares, and not for the counts.", "The d shell of Sr is wide enough to take in part of the neighbours' states, so its weight at the Fermi level can be too high.", "These states are calculated without spin–orbit coupling, which would split Sb 5p."], "structure": {"cell": {"a": 17.245, "b": 4.707, "c": 7.59, "beta": 112.28}, "sites": [["Sr", "2a", 0, 0, 0], ["Sr", "4i", 0.1392, 0, 0.5688], ["Mg", "4i", 0.3237, 0, 0.0199], ["Sb", "4i", 0.2094, 0, 0.2108], ["Sb", "4i", 0.4942, 0, 0.3075]], "relaxed_in": "r²SCAN+rVV10", "starting_structure": "a calculated one, made by putting other elements into a structure from the Materials Project or the Crystallography Open Database and relaxing it with the learned potential PET-OMat"}, "values": {"filled_shells": {"Sb 5s": {"electrons_per_atom": 1.8, "centre_eV": -8.9, "lower_mark_eV": -10.2, "upper_mark_eV": -6.8}, "Sb 5p": {"electrons_per_atom": 4.7, "centre_eV": -1.99, "lower_mark_eV": -3.6, "upper_mark_eV": -0.7}}, "states_at_the_fermi_level_per_eV_per_atom": 0.11, "mean_states_per_eV_per_atom_in_ranges_from_the_fermi_level": {"−1.5 to 0 eV": 0.55, "−0.3 to 0 eV": 0.12, "0 to 0.3 eV": 0.093, "0 to 1.5 eV": 0.13}, "shares_at_the_fermi_level_percent": {"Sb 5p": 61, "Sr 4d": 28, "Sb 5s": 5, "the rest": 6}, "states_at_the_fermi_level_per_eV_per_atom_of_its_element": {"Sr 4d": 0.089, "Sb 5s": 0.011, "Sb 5p": 0.15}}, "ground_state": {"method": "r²SCAN+rVV10", "program": "our DFT code", "energy_above_hull_meV_per_atom": 27, "magnetic_order": "none"}, "notes_on_the_results": {"notes": ["Within 1.5 eV of the Fermi level the density of states, per eV and atom and averaged over about 0.1 eV, is highest (0.91) at −1.20 eV. It stays above half of that from −2.98 to −0.53 eV, which reaches beyond those 1.5 eV. Within 1.5 eV of the Fermi level it is lowest (0.085) at +0.25 eV."]}, "run_times": {"this_property": ["Our DFT code, r²SCAN+rVV10 single point with density of states, 2 runs (9 atoms, 320 k-points, 2,250-point k-mesh for the density of states): 74 to 77 s each on 16 vCPUs (AMD EPYC).", "Of these, the runs added for the analysis of the shells (methods run: r²SCAN+rVV10) used 20 vCPU-minutes.", "Of these, the runs added for the analysis of the Fermi level (methods run: r²SCAN+rVV10) used 21 vCPU-minutes.", "A calculation may also rest on runs that weren't added for it."]}}